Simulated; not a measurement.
{"formula": "Pd2CuZn3Ga3", "space_group": "P-62m", "property": "relaxed structure and formation energy", "method": {"name": "r²SCAN", "program": "dft", "known_error": "On alloys and other crystals with few anions or none in our tests, it missed measured formation enthalpies by 0.05 eV per atom and volumes by 1.5% on average. Its competing phases and elements may have used any of our builds. Put on one zero, their energies agreed within 0.13 meV per atom in nine of ten, but about one magnetic run in fifty ended in another state."}, "notes": ["A learned potential took the relaxation's first steps, and DFT finished it. No distortion of lower symmetry was looked for, except any that an order of spins or orbitals brings, so the crystal may be unstable against one.", "The hull is built from a list of measured and predicted phases of these elements, in the same method. Most of those were relaxed by a learned potential and then loosely by DFT, which in a few left the potential's cell as it was.", "In our tests the cohesive energies of 22 transition metals missed by 0.4 eV per atom on average, and a compound carries its elements' errors in proportion.", "The states at the Fermi level are averaged over about 0.1 eV.", "The formation energy is relative to fcc Pd (ferromagnetic in r²SCAN, unlike the real metal; the moments lower that metal by about 10 meV per Pd atom), fcc Cu, hcp Zn and α-Ga.", "Our list of phases has no other structure of this formula, so none was compared."], "values": {"formation_energy_eV_per_atom": -0.257, "energy_above_hull_meV_per_atom": 91, "cohesive_energy_eV_per_atom": 3.04, "band_gap_eV": 0.0, "states_at_fermi_level_per_eV_per_atom": 0.23, "unenhanced_sommerfeld_coefficient_mJ_per_K2_per_mol_of_atoms": 0.53, "density_g_per_cm3": 8.72, "volume_Å3_per_atom": 14.42, "magnetic_order": "none", "dimensions_of_bonding": 3, "is_polar": false, "nearest_neighbours_Å": {"Cu–Zn": 2.49, "Pd–Zn": 2.6, "Cu–Ga": 2.64}, "neighbours": {"Pd": "3 Zn at 2.60 Å, 6 Ga at 2.70 Å and 2 Pd at 2.90 Å", "Cu": "6 Zn at 2.49 Å, 3 Ga at 2.64 Å and 2 Cu at 2.90 Å", "Zn": "2 Cu at 2.49 Å, 2 Pd at 2.60 Å, 6 Ga (4 at 2.80 and 2 at 2.91 Å) and 2 Zn at 2.90 Å [anticuboctahedron]", "Ga": "1 Cu at 2.64 Å, 4 Pd at 2.70 Å, 6 Zn (4 at 2.80 and 2 at 2.91 Å) and 2 Ga at 2.90 Å"}, "lowest_mixture_of_other_formulas": [{"formula": "PdZn3", "space_group": "I4/mmm", "share_of_atoms": 0.37, "formation_energy_eV_per_atom": -0.376, "structure_is_from": "the Materials Project"}, {"formula": "Cu2ZnGa2", "space_group": "P-3m1", "share_of_atoms": 0.278, "formation_energy_eV_per_atom": -0.12, "structure_is_by_analogy": true}, {"formula": "Pd2Ga3", "space_group": "P-3m1", "share_of_atoms": 0.241, "formation_energy_eV_per_atom": -0.538, "structure_is_by_analogy": true}, {"formula": "Pd3Ga7", "space_group": "Im-3m", "share_of_atoms": 0.111, "formation_energy_eV_per_atom": -0.418, "structure_is_from": "the Materials Project"}], "energy_above_that_mixture_meV_per_atom": 91}, "structure": {"cell": {"a": 7.189, "c": 2.9}, "sites": [["Pd", "2c", "1/3", "2/3", 0], ["Cu", "1b", 0, 0, 0.5], ["Zn", "3f", 0.2822, 0, 0], ["Ga", "3g", 0.6325, 0, 0.5]], "relaxed_in": "r²SCAN", "before_relaxation": {"source": "a calculated one from the Alexandria database", "space_group": "P-62m", "cell": {"a": 7.249, "c": 3.002}, "sites": [["Pd", "2c", "1/3", "2/3", 0], ["Cu", "1b", 0, 0, 0.5], ["Zn", "3f", 0.2799, 0, 0], ["Ga", "3g", 0.6272, 0, 0.5]]}}, "notes_on_the_results": {"notes": ["No lower state came from starting with parallel spins."]}, "run_times": {"relaxation_and_ground_state": ["The learned potential PET-MAD, first guess at the structure, which DFT may not use (9 atoms): 12 s on 4 vCPUs (AMD EPYC).", "r²SCAN single point, 5 runs (9 atoms): from 10 s (300 k-points, light settings) to 16 s (833 k-points) on 4 vCPUs (AMD EPYC), summing to 65 s.", "r²SCAN relaxation (9 atoms, 325 k-points, 5 steps): 16 s on 4 vCPUs (AMD EPYC).", "r²SCAN relaxation (9 atoms, 833 k-points, 5 steps): 12 s on 16 vCPUs (AMD EPYC).", "r²SCAN single point with band energies (9 atoms, 504 k-points, bands at 164 k-points): 15 s on 16 vCPUs (AMD EPYC).", "Together these used 13 vCPU-minutes."]}}